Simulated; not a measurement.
{"material": "R-3m Pt₃Te₄(0001) on P6₃/mmc Ti(0001)", "family": "joints between two conductors", "design": {"substrate": "Ti", "film": "Pt3Te4", "fit": 1}, "method": "One abrupt interface between two stoichiometric slabs in vacuum, at 0 K, with the film strained to the substrate. Indices are on the axes of each space group's standard setting. Each crystal was relaxed beforehand in r²SCAN+rVV10 in VASP. The learned potential PET-MAD ranked its faces and endings, and with D3 chose the arrangement, and but for magnetic metals and some other magnets set the film's thinning and inner displacements and each slab's far face, which DFT holds as they are. r²SCAN+rVV10 in our DFT code (PAW, 480 eV, dipole correction) relaxed up to 6 Å on each side of the interface, and the same atoms of each slab alone, for up to three pairs of endings. The values are those of the pair with the highest work of separation less the cost of its two cuts, which is the potential's less what the bare slabs gain in DFT.", "check_against_measurements": {"summary": "The works were compared with published values for 30 pairs. The 6 pairs of solid elements, whose values rest on estimated surface energies, were 0.27 J/m² off (root mean square), but the 24 of a metal on a carbide, nitride or boride, mostly measured as liquid drops and then raised by 28% (the median by which the solid metals' calculated surface energies exceed their liquids' measured surface tensions), were 1.3 J/m² too high on average, and their differences hardly beat predicting none (1.15 against 1.26 J/m²). The work functions of 41 faces, nearly all of elements, were 0.31 eV off, and 0.11 eV too low on average. Works between other compounds, and the distance, are unchecked. About a fifth of the library was added after this comparison: most of its magnets, ordered alloys and semimetals, every crystal of over 24 atoms, and those with Pr, Nd or a noble gas.", "properties": {"work of separation": {"bar": "missed, with an error in a change of 1.18 J/m², against a bar of 0.45 and 1.44 for predicting no change", "least_change_taken_as_resolved": "1.45 J/m²"}, "contact potential": {"bar": "missed, with an error in a change of 0.41 eV, against a bar of 0.30 and 0.82 for predicting no change", "least_change_taken_as_resolved": "0.45 eV"}}}, "warnings": ["Nothing tests how far the two crystals would react in time, or whether this interface could be grown. Other faces, endings or oxygen contents can give very different values."], "substrate": {"formula": "Ti", "space_group": "P6_3/mmc", "lattice_lengths_A": [2.93, 2.93, 4.638], "face": "(0001)", "cells_in_the_ending": 1, "outer_planes_before_relaxing": "Ti, Ti at 2.3 Å", "bare_work_function_eV": 4.69}, "film": {"formula": "Pt3Te4", "space_group": "R-3m", "lattice_lengths_A": [3.997, 3.997, 36.232], "face": "(0001)", "cells_in_the_ending": 1, "outer_planes_before_relaxing": "Te, Pt at 1.2 Å, Pt at 2.7 Å", "on_the_relaxed_bare_face": "each element's outermost atom lies at a depth of 0.0 Å for Te and 1.2 Å for Pt", "note": "The lattice lengths are the unstrained crystal's, and the bare levels the strained film's.", "bare_work_function_eV": 4.77}, "fit": "7 cells of Pt₃Te₄(0001) on 13 of Ti(0001), with [1-540] along [7-5-20], in 96.7 Å² and 114 atoms; the film is strained by −0.1% and −0.1% in the plane and +0.4% along its normal", "values": {"work_of_separation_J_per_m2": 2.45, "shortest_distance_across_A": 2.62, "contact_potential_eV": 0.09}, "standard_errors": {}, "definitions": {"work_of_separation_J_per_m2": "The energy to part the interface into two relaxed slabs, with the film still strained.", "shortest_distance_across_A": "The shortest distance between an atom of the substrate and one of the film.", "contact_potential_eV": "The film's work function less the substrate's, on the bare faces that join."}, "search": ["the learned potential PET-MAD, with D3's dispersion, relaxed 32 placings of 2 pairs of endings, and has a work of separation of 2.70 J/m² for this one", "Ti ends, before relaxing and in one cell of its face, in Ti, Ti at 2.3 Å", "Pt₃Te₄ ends, before relaxing and in one cell of its face, in Te, Pt at 1.2 Å, Pt at 2.7 Å"], "other_endings": ["in the same DFT with Pt₃Te₄ ending in Te, Pt at 1.4 Å, Te at 2.8 Å, which ranks 0.25 J/m² behind: contact potential −0.02 eV and work of separation 2.20 J/m², with a bare work function of 4.66 eV for Pt₃Te₄ and Te–Ti nearest across (its joined cell's furthest atom, of Ti, moved 0.35 Å)"], "bonding": "shortest distance across 2.62 Å (Te–Ti, the film's atom first); contacts within 1.17 times their covalent radii and 0.7 Å of both atoms' shortest: Te–Ti 24.8 per nm² at 2.62–3.26 Å, Pt–Ti 3.1 per nm² at 3.28–3.38 Å", "structure": {"cell_A": [[-2.93, 10.15, 0.0], [-7.325, -7.612, 0.0], [0.0, 0.0, 34.56]], "symbols": "Ti Ti Ti Ti Ti Ti Ti Ti Ti Ti Ti Ti Ti Ti Ti Ti Ti Ti Ti Ti Ti Ti Ti Ti Ti Ti Ti Ti Ti Ti Ti Ti Ti Ti Ti Ti Ti Ti Ti Ti Ti Ti Ti Ti Ti Ti Ti Ti Ti Ti Ti Ti Ti Ti Ti Ti Ti Ti Ti Ti Ti Ti Ti Ti Ti Te Pt Te Te Pt Pt Te Te Pt Te Te Pt Pt Te Te Pt Te Te Pt Pt Te Te Pt Te Te Pt Pt Te Te Pt Te Te Pt Pt Te Te Pt Te Te Pt Pt Te Te Pt Te Te Pt Pt Te", "substrate_atoms": 65, "positions_from_the_learned_potential_A": [[-4.4, -4.23, 6.84], [-5.86, -3.38, 9.01], [-4.39, -4.23, 11.37], [-5.95, -3.32, 13.76], [-4.38, -4.03, 15.87], [-5.87, -1.69, 6.84], [-7.32, -0.85, 9.01], [-5.86, -1.69, 11.37], [-7.42, -0.8, 13.8], [-5.83, -1.56, 15.99], [-7.33, 0.85, 6.84], [-8.79, 1.69, 9.01], [-7.32, 0.85, 11.37], [-8.65, 1.75, 13.69], [-7.42, 0.66, 16.38], [-2.94, -1.69, 6.84], [-4.39, -0.85, 9.01], [-2.93, -1.69, 11.37], [-4.5, -0.78, 13.71], [-2.82, -1.59, 15.61], [-4.4, 0.85, 6.84], [-5.86, 1.69, 9.01], [-4.39, 0.85, 11.37], [-5.85, 1.68, 14.06], [-4.21, 0.83, 16.39], [-5.87, 3.38, 6.84], [-7.32, 4.23, 9.01], [-5.86, 3.38, 11.37], [-7.22, 4.28, 13.81], [-5.96, 3.53, 16.39], [-1.47, 0.85, 6.84], [-2.93, 1.69, 9.01], [-1.46, 0.85, 11.37], [-2.93, 1.58, 13.8], [-1.3, 0.73, 15.85], [-2.94, 3.38, 6.84], [-4.39, 4.23, 9.01], [-2.93, 3.38, 11.37], [-4.4, 4.09, 13.7], [-3.1, 3.33, 16.0], [-4.4, 5.92, 6.84], [-5.86, 6.77, 9.01], [-4.39, 5.92, 11.37], [-5.94, 6.82, 13.53], [-4.55, 5.93, 15.61], [-8.8, 3.38, 6.84], [-7.32, -5.92, 9.01], [-8.79, 3.38, 11.37], [-7.21, -5.89, 13.76], [-8.68, 3.26, 15.99], [-7.33, -4.23, 6.84], [-1.46, 4.23, 9.01], [-7.32, -4.23, 11.37], [-1.48, 4.09, 13.76], [-7.33, -4.25, 16.12], [-8.8, -1.69, 6.84], [-2.93, 6.77, 9.01], [-8.79, -1.69, 11.37], [-2.93, 6.65, 13.52], [-8.98, -1.79, 15.85], [-2.94, 8.46, 6.84], [-1.46, -0.85, 9.01], [-2.93, 8.46, 11.37], [-1.37, -0.81, 13.51], [-2.86, 8.32, 15.58], [-1.9, 2.03, 27.72], [-1.69, -0.27, 26.31], [-7.14, -6.55, 24.92], [-1.87, 2.0, 22.17], [-1.66, -0.29, 20.91], [-3.78, 0.64, 19.52], [-1.96, 2.0, 18.16], [-9.86, 1.3, 27.72], [-2.32, 6.62, 26.31], [-7.76, 0.34, 24.92], [-9.83, 1.28, 22.17], [-2.36, 6.6, 20.91], [-4.42, 7.59, 19.45], [-9.85, 1.36, 18.11], [-5.25, -5.22, 27.72], [-7.97, 2.63, 26.31], [-6.09, 3.96, 24.92], [-5.24, -5.19, 22.18], [-7.98, 2.66, 20.97], [-7.12, -6.55, 19.47], [-5.19, -5.26, 18.17], [-7.55, -1.96, 27.72], [-7.34, -4.26, 26.31], [-5.46, -2.93, 24.92], [-7.59, -1.97, 22.17], [-7.34, -4.26, 20.91], [-2.1, 4.31, 19.48], [-7.54, -1.89, 18.16], [-5.88, 1.67, 27.72], [-5.67, -0.63, 26.31], [-3.79, 0.7, 24.92], [-5.88, 1.67, 22.2], [-5.69, -0.66, 20.97], [-7.82, 0.36, 19.51], [-5.88, 1.67, 18.43], [-4.21, 5.29, 27.72], [-3.99, 2.99, 26.31], [-2.11, 4.32, 24.92], [-4.23, 5.29, 22.17], [-3.96, 2.99, 20.97], [-6.04, 4.0, 19.52], [-4.15, 5.24, 18.12], [-3.58, -1.6, 27.72], [-6.3, 6.26, 26.31], [-4.42, 7.59, 24.92], [-3.56, -1.56, 22.17], [-6.29, 6.3, 20.92], [-5.48, -2.92, 19.48], [-3.64, -1.62, 18.12]], "relaxed_positions_A": [[-4.4, -4.23, 6.84], [-5.86, -3.38, 9.01], [-4.39, -4.23, 11.37], [-5.96, -3.34, 13.75], [-4.36, -4.06, 15.88], [-5.87, -1.69, 6.84], [-7.32, -0.85, 9.01], [-5.86, -1.69, 11.37], [-7.4, -0.79, 13.74], [-5.83, -1.63, 15.94], [-7.33, 0.85, 6.84], [-8.79, 1.69, 9.01], [-7.32, 0.85, 11.37], [-8.67, 1.75, 13.67], [-7.41, 0.68, 16.23], [-2.94, -1.69, 6.84], [-4.39, -0.85, 9.01], [-2.93, -1.69, 11.37], [-4.46, -0.77, 13.71], [-2.78, -1.6, 15.69], [-4.4, 0.85, 6.84], [-5.86, 1.69, 9.01], [-4.39, 0.85, 11.37], [-5.85, 1.67, 13.99], [-4.2, 0.81, 16.31], [-5.87, 3.38, 6.84], [-7.32, 4.23, 9.01], [-5.86, 3.38, 11.37], [-7.23, 4.27, 13.75], [-5.91, 3.5, 16.24], [-1.47, 0.85, 6.84], [-2.93, 1.69, 9.01], [-1.46, 0.85, 11.37], [-2.97, 1.62, 13.75], [-1.32, 0.77, 15.81], [-2.94, 3.38, 6.84], [-4.39, 4.23, 9.01], [-2.93, 3.38, 11.37], [-4.41, 4.14, 13.68], [-3.04, 3.38, 15.95], [-4.4, 5.92, 6.84], [-5.86, 6.77, 9.01], [-4.39, 5.92, 11.37], [-5.95, 6.83, 13.57], [-4.51, 5.99, 15.65], [-8.8, 3.38, 6.84], [-7.32, -5.92, 9.01], [-8.79, 3.38, 11.37], [-7.21, -5.86, 13.74], [-8.71, 3.3, 15.94], [-7.33, -4.23, 6.84], [-1.46, 4.23, 9.01], [-7.32, -4.23, 11.37], [-1.46, 4.1, 13.76], [-7.33, -4.24, 16.13], [-8.8, -1.69, 6.84], [-2.93, 6.77, 9.01], [-8.79, -1.69, 11.37], [-2.92, 6.67, 13.55], [-8.94, -1.77, 15.85], [-2.94, 8.46, 6.84], [-1.46, -0.85, 9.01], [-2.93, 8.46, 11.37], [-1.4, -0.81, 13.54], [-2.88, 8.35, 15.62], [-1.91, 2.02, 27.68], [-1.7, -0.27, 26.28], [-7.15, -6.56, 24.89], [-1.9, 1.99, 22.18], [-1.69, -0.3, 20.96], [-3.81, 0.66, 19.56], [-1.98, 1.99, 18.14], [-9.87, 1.3, 27.68], [-2.33, 6.61, 26.28], [-7.77, 0.33, 24.89], [-9.86, 1.27, 22.19], [-2.36, 6.6, 20.94], [-4.44, 7.58, 19.48], [-9.87, 1.35, 18.15], [-5.26, -5.23, 27.68], [-7.98, 2.63, 26.28], [-6.1, 3.96, 24.89], [-5.26, -5.2, 22.18], [-7.98, 2.64, 21.02], [-7.14, -6.56, 19.51], [-5.23, -5.28, 18.17], [-7.56, -1.96, 27.68], [-7.35, -4.26, 26.28], [-5.47, -2.93, 24.89], [-7.6, -1.98, 22.17], [-7.36, -4.27, 20.95], [-2.12, 4.29, 19.48], [-7.54, -1.89, 18.17], [-5.89, 1.66, 27.68], [-5.68, -0.64, 26.28], [-3.8, 0.69, 24.89], [-5.89, 1.66, 22.23], [-5.7, -0.64, 21.01], [-7.81, 0.36, 19.57], [-5.9, 1.67, 18.36], [-4.22, 5.29, 27.68], [-4.0, 2.99, 26.28], [-2.12, 4.32, 24.89], [-4.24, 5.28, 22.19], [-3.99, 2.98, 21.01], [-6.07, 3.98, 19.58], [-4.19, 5.22, 18.15], [-3.59, -1.6, 27.68], [-6.31, 6.25, 26.28], [-4.42, 7.58, 24.89], [-3.58, -1.59, 22.2], [-6.31, 6.28, 20.97], [-5.5, -2.94, 19.51], [-3.68, -1.61, 18.17]], "largest_force_eV_per_A": 0.076}, "run_times": ["structure search with the learned potential PET-MAD and D3 (114 atoms): 109 s on 16 vCPUs (Intel Xeon).", "r²SCAN+rVV10 relaxation of a slab in our DFT code, 5 runs (49 to 114 atoms): 63 to 636 s each on 16 vCPUs (AMD EPYC, Intel Xeon).", "r²SCAN+rVV10 single point of a slab in our DFT code, 5 runs (49 to 114 atoms): 61 to 648 s each on 16 vCPUs (Intel Xeon)."]}